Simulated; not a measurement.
{"formula": "PbWO4", "space_group": "I4_1/a", "property": "each d shell's own U and V, and the gap and moments with them", "method": {"name": "linear response for U and V, starting from the crystal as relaxed in r²SCAN", "program": "dft", "settings": {"element": "W"}, "run_in": "PBEsol+U+V", "as_run": ["The DFT code calculated U and V by linear response in PBEsol, without spin and with no atom moved, and repeated that until they were self-consistent."], "by_quantity": ["band gap: PBEsol with its own U and V"], "in_general": "U, the repulsion within a d shell, and V, that with the ligands' p shells, come from their occupations' response to shifted levels, self-consistently in PBEsol, on the ground state's structure and magnetic order. A U belongs to its functional and orbitals, here the 2+ ions'. Gaps missed measured ones by 0.7 eV on average. A 3d oxide's valence top can be falsely O p, as in LiCoO₂. The DFT code calculates the states, their responses and each U and V. Our own scripts take means, gaps and orbitals' shares from its outputs, and the middle of any V that it gives only as a range.", "caveats": ["U and V are calculated, but the orbitals on which they act were chosen here partly for giving gaps nearer to some measured ones, perhaps including this crystal's."]}, "notes": ["The DFT code calculated U and V by linear response in PBEsol, without spin and with no atom moved, and repeated that until they were self-consistent."], "values": {"mean_U_by_linear_response_in_eV": 3.49, "mean_V_to_the_ligands_by_linear_response_in_eV": 1.05, "band_gap_by_PBEsol+U+V_in_eV": 3.66, "largest_moment_of_an_atom_by_PBEsol+U+V_in_μB": 0, "d_share_of_the_valence-band_top_by_PBEsol+U+V_in_%": 1}, "structure": {"origin_choice": 2, "cell": {"a": 5.482, "c": 12.029}, "sites": [["Pb", "4a", 0, 0.25, 0.125], ["W", "4b", 0, 0.25, 0.625], ["O", "16f", 0.1412, 0.0182, 0.7073]], "relaxed_in": "r²SCAN", "starting_structure": "a measured one from the Crystallography Open Database"}, "notes_on_the_results": {"notes": ["U: W 3.49 eV. V: W–O 1.05 eV at 1.79 Å.", "Raising the d levels of one W atom drives electrons out of its shell at 0.416 per eV with the potential held, and at 0.172 once the other electrons have responded. U is roughly the difference of those two rates' reciprocals.", "Occupations of the natural d orbitals, out of 1: W, 3.70 electrons, 0.37 × 5 of each spin.", "Band gap: U and V give 3.66 eV, the same U alone gives 3.39 eV, and plain PBEsol gives 3.28 eV.", "Within 0.3 eV of the k-mesh's band edges, the valence band is 73% O p and 26% other orbitals, and the conduction band 39% W d, 12% O p and 48% other orbitals. Here d is counted on the 2+ ions' orbitals, and the other orbitals are all the rest, such as s bands and the other cations' empty shells."]}, "run_times": {"this_calculation": ["PBEsol+U+V self-consistent Hubbard parameters by DFPT with ground states and bands (12 atoms, 9 k-points, 9-point q-mesh): 39 s on 16 vCPUs (AMD EPYC)."]}}